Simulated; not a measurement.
{"formula": "Mg4Rh3Zn", "space_group": "I4/mmm", "property": "relaxed structure and formation energy", "method": {"name": "r²SCAN", "program": "dft", "known_error": "On alloys and other crystals with few anions or none in our tests, it missed measured formation enthalpies by 0.05 eV per atom and volumes by 1.5% on average. Its competing phases and elements may have used one too. Put on one zero, their energies agreed within 0.13 meV per atom in nine of ten, but about one magnetic run in fifty ended in another state."}, "notes": ["A learned potential took the relaxation's first steps, and DFT finished it. No distortion of lower symmetry was looked for, except any that an order of spins or orbitals brings, so the crystal may be unstable against one.", "The hull is built from a list of measured and predicted phases of these elements, in the same method. Most of those were relaxed by a learned potential and then loosely by DFT, which in a few left the potential's cell as it was.", "In our tests the cohesive energies of 22 transition metals missed by 0.4 eV per atom on average, and a compound carries its elements' errors in proportion.", "The states at the Fermi level are averaged over about 0.1 eV.", "A label such as Rh1 counts that element's sites, in the structure's order.", "The formation energy is relative to hcp Mg, fcc Rh and hcp Zn.", "Our list of phases has no other structure of this formula, so none was compared."], "structure": {"cell": {"a": 4.441, "c": 12.255}, "sites": [["Mg", "8g", 0, 0.5, 0.1302], ["Rh", "2a", 0, 0, 0], ["Rh", "4e", 0, 0, 0.2523], ["Zn", "2b", 0, 0, 0.5]], "relaxed_in": "r²SCAN", "before_relaxation": {"source": "a calculated one from the Alexandria database", "space_group": "I4/mmm", "cell": {"a": 4.482, "c": 12.381}, "sites": [["Mg", "8g", 0, 0.5, 0.1304], ["Rh", "2a", 0, 0, 0], ["Rh", "4e", 0, 0, 0.2522], ["Zn", "2b", 0, 0, 0.5]]}}, "values": {"formation_energy_eV_per_atom": -0.446, "energy_above_hull_meV_per_atom": 15, "cohesive_energy_eV_per_atom": 3.53, "band_gap_eV": 0.0, "states_at_fermi_level_per_eV_per_atom": 0.26, "unenhanced_sommerfeld_coefficient_mJ_per_K2_per_mol_of_atoms": 0.61, "density_g_per_cm3": 6.48, "volume_Å3_per_atom": 15.11, "magnetic_order": "none", "dimensions_of_bonding": 3, "is_polar": false, "nearest_neighbours_Å": {"Mg–Rh": 2.65, "Mg–Zn": 2.73}, "neighbours": {"Mg": "6 Rh (2 at 2.65, 2 at 2.68 and 2 at 2.73 Å), 2 Zn at 2.73 Å and 6 Mg (1 at 2.94, 4 at 3.14 and 1 at 3.19 Å)", "Rh1": "8 Mg at 2.73 Å, 2 Rh at 3.09 Å and 4 Zn at 3.14 Å", "Rh2": "8 Mg (4 at 2.65 and 4 at 2.68 Å), 1 Zn at 3.04 Å and 5 Rh (1 at 3.09 and 4 at 3.14 Å)", "Zn": "8 Mg at 2.73 Å and 6 Rh (2 at 3.04 and 4 at 3.14 Å)"}, "lowest_mixture_of_other_formulas": [{"formula": "Mg6Rh5Zn", "space_group": "Immm", "share_of_atoms": 0.75, "formation_energy_eV_per_atom": -0.474, "structure_is_from": "Alexandria"}, {"formula": "Mg2RhZn", "space_group": "Cmcm", "share_of_atoms": 0.25, "formation_energy_eV_per_atom": -0.423, "structure_is_from": "OQMD"}], "energy_above_that_mixture_meV_per_atom": 15}, "notes_on_the_results": {"notes": ["The relaxed crystal is itself among the listed phases, one from Alexandria.", "No lower state came from starting with parallel or opposed spins."]}, "run_times": {"relaxation_and_ground_state": ["The learned potential PET-MAD, first guess at the structure, which DFT may not use (8 atoms): 10 s on 4 vCPUs (Intel Xeon).", "r²SCAN single point, 8 runs: from 6 s (8 atoms, 75 k-points, spin-polarised) to 21 s (16 atoms, 128 k-points, spin-polarised, light settings) on 4 vCPUs (AMD EPYC), summing to 92 s.", "r²SCAN single point, 2 runs (16 atoms, spin-polarised, light settings): 13 s (128 k-points) and 18 s (144 k-points) on 16 vCPUs (AMD EPYC).", "r²SCAN relaxation (8 atoms, 288 k-points, 5 steps): 14 s on 4 vCPUs (AMD EPYC).", "r²SCAN single point with band energies (8 atoms, 400 k-points, bands at 172 k-points): 21 s on 4 vCPUs (AMD EPYC).", "Together these used 17 vCPU-minutes."]}}